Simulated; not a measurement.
{"material": "amorphous Si₄₁Ca₂₅B₁₉Al₁₅ oxide", "nominal_atomic_percent": {"Al": 5.81, "B": 7.36, "Ca": 9.69, "O": 61.24, "Si": 15.89}, "how_its_cells_were_made": "The learned potential PET-MAD-S 1.6 cooled 6 melts of about 101 atoms (starting temperature 3900 to 4400 K) at 110 to 120 K/ps, with its pressure corrected to DFT's, to 45% of their starting temperature, and then to 300 K in a few ps. VASP, in r²SCAN+rVV10 without spin, then relaxed each glass's atoms and volume at 0 K. Springs kept the hot anions from pairing. So fast a quench leaves more disorder than a real glass has, and the composition may really crystallise or unmix.", "cell": "Number 4 of 6. One cell's values scatter about the glass's.", "atoms_in_the_cell": {"Al": 6, "B": 8, "Ca": 10, "O": 63, "Si": 16}, "structure": {"method": "A learned potential's quench, last relaxed in r²SCAN+rVV10 by our DFT code.", "cubic_cell_side_angstrom": 11.147, "positions_angstrom": {"Al": [[5.92, 4.75, 3.91], [7.57, 9.34, 1.87], [3.27, 3.45, 2.78], [7.89, 2.6, 2.97], [8.99, 3.28, 0.04], [0.85, 6.72, 2.15]], "B": [[1.07, 2.02, 6.78], [1.22, 2.36, 4.36], [0.76, 4.46, 3.27], [1.85, 0.31, 0.84], [0.08, 5.58, 7.78], [4.18, 5.43, 9.28], [10.31, 8.95, 1.94], [0.11, 7.91, 6.73]], "Ca": [[9.34, 3.37, 8.19], [6.35, 0.98, 8.04], [9.6, 4.4, 5.11], [4.26, 6.48, 6.56], [0.79, 1.68, 9.91], [9.84, 10.95, 7.66], [8.86, 5.87, 2.18], [4.16, 1.78, 5.49], [9.72, 0.55, 0.73], [9.33, 8.77, 4.81]], "O": [[10.2, 8.66, 6.98], [10.91, 9.34, 0.77], [7.85, 10.67, 8.84], [8.38, 6.66, 4.99], [2.02, 10.48, 6.62], [4.25, 9.14, 2.32], [10.73, 7.9, 2.68], [6.64, 1.43, 2.68], [3.55, 4.85, 7.99], [0.8, 1.68, 5.47], [6.78, 9.97, 3.27], [0.21, 1.71, 7.74], [6.7, 5.3, 0.76], [2.89, 8.6, 0.09], [6.59, 8.51, 9.55], [2.33, 2.64, 6.98], [1.09, 4.01, 11.02], [4.65, 11.01, 7.0], [9.24, 8.6, 9.97], [2.33, 9.88, 4.01], [6.75, 7.18, 7.18], [10.97, 5.37, 9.15], [0.49, 6.52, 0.45], [5.19, 4.51, 9.75], [2.46, 7.29, 2.31], [3.31, 9.52, 8.8], [7.29, 6.01, 9.49], [7.55, 3.48, 10.2], [4.78, 6.71, 8.82], [4.79, 2.54, 7.57], [0.32, 3.33, 3.91], [0.85, 8.27, 5.52], [10.94, 4.6, 6.92], [5.47, 6.12, 2.97], [10.53, 10.86, 9.86], [2.89, 2.89, 9.59], [2.81, 0.09, 1.8], [2.43, 2.2, 3.8], [8.31, 1.67, 7.04], [3.14, 5.47, 10.28], [10.98, 5.45, 3.06], [9.89, 2.3, 10.16], [7.63, 10.09, 0.3], [0.76, 1.02, 1.02], [7.55, 4.29, 3.37], [2.03, 4.71, 2.92], [8.76, 2.21, 4.46], [8.16, 4.81, 6.83], [3.43, 3.42, 1.03], [7.33, 7.6, 1.74], [9.24, 9.66, 2.42], [8.89, 2.52, 1.58], [6.63, 0.79, 5.19], [9.06, 10.86, 5.47], [0.9, 8.8, 9.59], [2.15, 10.99, 10.66], [4.67, 3.54, 3.84], [0.6, 6.8, 7.36], [9.71, 4.87, 0.26], [4.82, 7.19, 0.73], [5.97, 5.47, 5.52], [3.46, 8.65, 6.21], [4.56, 0.15, 3.78]], "Si": [[8.27, 1.09, 5.53], [2.74, 4.0, 10.86], [7.83, 9.51, 9.93], [3.49, 10.0, 7.28], [6.21, 0.26, 3.67], [2.31, 9.47, 10.06], [3.56, 7.98, 1.39], [10.67, 9.33, 10.28], [6.38, 7.13, 8.78], [7.41, 6.03, 6.14], [2.08, 9.29, 5.47], [3.45, 3.22, 8.07], [6.04, 6.58, 1.57], [6.64, 4.79, 10.34], [3.48, 10.39, 2.96], [0.02, 5.25, 10.76]]}}, "density": {"method": "The volume that VASP's r²SCAN+rVV10 gave after the learned potential's quench.", "known_error": "It was 4% from the measured density (root mean square) in 45 oxide glasses and dense films.", "g_per_cm3": 2.53}, "thermal_conductivity": {"method": "Calculated by the harmonic theory of Allen and Feldman, in r²SCAN+rVV10 without spin, by our plane-wave PAW DFT code. That relaxed the cell's atoms again at its volume, to 0.003 eV/Å, and found its force constants by perturbation theory, at 500 eV and Γ. They were interpolated to 4×4×4 wavevectors, with the long-ranged forces of the Born charges. A mode's diffusivity sums its couplings to the others by the heat flux, and we gave that sum's delta function a Gaussian's standard deviation of 1.4 meV, which is four spacings of the lower half of the modes. The modes have Bose–Einstein statistics, and the structure is frozen at every temperature. Anharmonicity, the long free paths of sound waves, any electrons' heat and a film's interfaces are left out.", "known_error": "It usually reads low, and it failed its check on films. For about 55 bulk oxide glasses at room temperature, it gave a median 0.8 of the measured value, and 0.65 to 1.1 for eight in ten. About a quarter of those were measured as diffusivities, which we multiplied by our own heat capacities. For 19 oxide and nitride films the median was 0.8 too, but that range was 0.5 to 1.6, and it predicted the changes between one laboratory's films no better than assuming none. In–Zn and In–Ga–Zn oxides read 0.45 to 0.75, and no oxide of Hf or Zr could be checked. Other temperatures are nearly unchecked, and the cold values can be much lower still, as Si₃N₄'s was at 100 K.", "cautions": ["Some of these results are doubtful; see the notes after them."], "at_300_k_w_per_m_k": 0.793, "along_x_y_and_z_at_300_k_w_per_m_k": [0.774, 0.673, 0.932], "by_temperature_w_per_m_k": {"100 K": 0.438, "150 K": 0.582, "200 K": 0.677, "250 K": 0.744, "300 K": 0.793, "400 K": 0.859, "500 K": 0.899, "600 K": 0.926}, "notes_on_the_results": {"cautions": ["In this cell, some interpolated modes away from Γ are imaginary, and are left out."]}}, "dielectric_response": {"method": "Perturbation theory in r²SCAN+rVV10 by our DFT code, on a shifted 2×2×2 mesh, with the ions' part from the harmonic modes at Γ. One soft mode can dominate that part in a cell.", "known_error": "These weren't themselves checked against measurements. In 356 oxide cells both constants were a median 2% above those of a method in VASP, whose static constant erred by about 25% against measured oxides. That one was 1.6 to 1.8 times too high for five of nine films with much La or Zr, and only 0.4 to 0.6 of the four highest measured constants, those of Nb₂O₅, SrTa₂O₆, LaLuO₃ and a bismuth borate.", "electronic_dielectric_constant": 2.45, "static_dielectric_constant": 6.69, "mean_born_charges_e": {"Al": 2.6, "B": 2.17, "Ca": 2.33, "O": -1.68, "Si": 3.1}}, "run_times": ["r²SCAN+rVV10 relaxation, perturbation theory with a field and Allen–Feldman sums in our DFT code (103 atoms): 479 s on 16 vCPUs (AMD EPYC)."]}